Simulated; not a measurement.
{"formula": "CaCu2S2", "space_group": "P-3m1", "property": "point defect", "of": {"defect": "Ca on Cu's site"}, "method": {"name": "r²SCAN supercell at one k-point, searched from several starting structures in PBEsol, corrected for its size, and set against HSE06's band edges", "program": "VASP 6.6.1, with our DFT code for the band edges and the permittivity, and pydefect 0.10.1 for the correction", "known_error": "This sort of defect wasn't checked systematically, but donors' levels deeper than 0.1 eV were 0.4 eV from measured ones on average, and anion vacancies' 0.6 eV; formation energies were 0.5 eV off for Schottky and Frenkel pairs, nearly all in halides, and a like calculation of neutral oxygen vacancies was 0.8 eV off."}, "notes": ["Charges from +1 to −1 were calculated, in a supercell of 60 atoms whose images lie 10.1 Å apart. There, at one mean-value k-point, away from Γ, VASP relaxed twelve defect structures with PBEsol, and then, with r²SCAN, the best at each charge that the defect held. A relaxation stops, often at its first step in the second functional, once it is predicted to gain under 4 meV more in the first or 8 meV in the second, and that gain is counted. One that runs out of steps may have up to 50 meV left. The size correction (after Kumagai and Oba) uses a static permittivity of 12.3 to 13.0 by axis.", "Only the nearest neighbours are listed, so longer bonds may be left out.", "The remaining notes are on the crystal's structure and ground state.", "r²SCAN puts Cu's and Ag's filled d levels too high, so such a compound's gap is typically 0.6 to 1.1 eV too narrow, and can close."], "caution": "Some of these results are doubtful; see the notes after them.", "structure": {"cell": {"a": 3.894, "c": 6.506}, "sites": [["Ca", "1a", 0, 0, 0], ["Cu", "2d", "1/3", "2/3", 0.3744], ["S", "2d", "1/3", "2/3", 0.7412]], "relaxed_in": "r²SCAN", "starting_structure": "a measured one from the Crystallography Open Database"}, "values": {"stable_charges": null, "transition_levels": null, "formation_energy_with_fermi_level_at_valence_band_top_eV": null, "formation_energy_with_fermi_level_in_mid_gap_eV": null}, "ground_state": {"method": "r²SCAN", "program": "our DFT code", "energy_above_hull_meV_per_atom": 17, "magnetic_order": "none"}, "notes_on_the_results": {"notes": ["The band edges are HSE06's, by our DFT code, 2.4 eV apart. Aligned by the mean electrostatic potential, HSE06's valence-band top lies 0.69 eV below r²SCAN's, and its conduction-band bottom 0.10 eV above r²SCAN's, whose gap is 1.63 eV with the supercell's settings. Unless it is said below, a deep level stays put while those edges move, so its depth changes by that edge's shift.", "The defect's levels aren't settled, since at a charge of −1 the whole cell rearranged. Started from the same rearrangement, the perfect supercell gains nothing that matters in PBEsol, so the rearrangement is the defect's own, and reaches too far for this cell.", "The study goes on without counting those runs of the defect, so none of the numbers below is settled. As the Fermi level rises through the gap, the defect's charge goes from +1 to 0. (+1/0) lies 2.40 eV above the valence-band top and 0.02 eV below the conduction-band bottom: its electron traps itself on and around one Cu (one with 3 S neighbours), though it is at the point of spreading. That comes from the closed shell's own orbital, counted from the band edge, which avoids the self-interaction that spreads such a carrier. This level moves with that edge, so HSE06's shift is no part of its depth. In our tests an electron that spreads this far over its neighbours came out up to 1 eV deeper than in HSE06, where that charge often wasn't stable.", "At a charge of +1, it has 4 S at 2.48 to 2.67 Å and 1 Cu at 2.93 Å, where Cu had 4 S at 2.37 Å and 3 Cu at 2.78 Å (of which 2 Cu are now 3.06 to 3.12 Å away), and lies 0.4 Å off the site, and one Cu atom has moved 0.9 Å away from the defect's site. At a charge of 0 the defect has the trapped electron. 27% of its orbital is on one Cu, with 14% on one Ca and 6% on one S nearby. The Cu's 3 bonds to S, of 2.25 to 2.31 Å, lengthen by between 0.01 and 0.44 Å. The Cu moves 0.50 Å out of the plane of those three.", "Formation energy, not settled: 2.99 eV with the Fermi level in mid-gap (1.78 eV at the valence-band top and 4.18 eV at the conduction-band bottom), under the conditions of growth that favour the defect most, with chemical potentials, counted from the elements at 0 K, of −4.25 eV for Ca and 0.00 eV for Cu, in equilibrium with elemental Cu, solid CaS from the Materials Project and solid Cu₃S₂ (structure by analogy). These energies put the crystal 17 meV per atom above its competing phases of other formulas, which is within the functional's error, so it is taken as level with them, which narrows the chemical potentials' range or fixes them.", "At a charge of −1 at least one starting structure didn't settle, or rearranged the whole cell, and is left out.", "These further numbers aren't settled. Another state at a charge of −1 isn't counted, since the whole cell rearranged. If it is counted, then by r²SCAN's own states, at +1, 0 and −1, without the trapped one, (+1/−1) lies 0.12 eV below the conduction-band bottom. The distortion that traps the electron costs 0.65 eV, so that its light would peak at 1.74 eV.", "The remaining notes are on the crystal's structure and ground state.", "Only estimates put some other structures of this formula higher, so one may still be lower. They rest partly on a stored DFT result in our DFT code's r²SCAN+rVV10, shifted by a fit to the scale of our DFT code's r²SCAN, and partly on a structure that a learned potential relaxed, and DFT didn't."]}, "run_times": {"this_property": ["Our DFT code, r²SCAN single point (5 atoms, 144 k-points): 5 s on 4 vCPUs (AMD EPYC).", "Our DFT code, HSE06 single point with band energies (5 atoms, 144 k-points, bands at 2 k-points): 21 s on 16 vCPUs (AMD EPYC).", "Our DFT code, r²SCAN single point with band energies (5 atoms, 243 k-points, bands at 4 k-points): 5 s on 4 vCPUs (AMD EPYC).", "Our DFT code, r²SCAN DFPT Γ-point phonons, permittivity and Born charges with their ground state (5 atoms, 196 k-points, further k-points of its own for the field's response): 46 s on 4 vCPUs (AMD EPYC).", "pydefect, finite-size charge corrections, 21 runs: 2 to 5 s each on 4 vCPUs, summing to 59 s.", "Its runs, timed or not, include those on the perfect crystal, and any on an element, but not those behind its hull of competing phases."]}}